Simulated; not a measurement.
{"formula": "CuMg5Cl12", "space_group": "C2/m", "property": "relaxed structure and formation energy", "method": {"name": "r²SCAN+rVV10", "program": "dft", "known_error": "On layered crystals in our tests, it missed measured formation enthalpies by 0.08 eV per atom and volumes by 1.9% on average. Its competing phases and elements may have used any of our builds. Put on one zero, their energies agreed within 0.13 meV per atom in nine of ten, but about one magnetic run in fifty ended in another state."}, "notes": ["DFT took every step of the relaxation. No distortion of lower symmetry was looked for, except any that an order of spins or orbitals brings, so the crystal may be unstable against one.", "The hull is built from a list of measured and predicted phases of these elements, in the same method. Most of those were relaxed by a learned potential and then loosely by DFT, which in a few left the potential's cell as it was.", "In our tests the cohesive energies of 22 transition metals missed by 0.4 eV per atom on average, and a compound carries its elements' errors in proportion.", "A label such as Mg1 counts that element's sites, in the structure's order.", "The formation energy is relative to fcc Cu, hcp Mg and Cl₂ molecules.", "Our list of phases has no other structure of this formula, so none was compared.", "Without a U, the gap in r²SCAN+rVV10 of a compound with moments on an open d shell can be several times too narrow.", "r²SCAN+rVV10 can choose the wrong magnetic order, or give one to a crystal that really has none."], "caution": "Some of these results are doubtful; see the notes after them.", "values": {"formation_energy_eV_per_atom": -1.977, "energy_above_hull_meV_per_atom": 15, "cohesive_energy_eV_per_atom": 3.59, "band_gap_eV": 0.75, "density_g_per_cm3": 2.58, "volume_Å3_per_atom": 21.85, "magnetic_order": "ferromagnetic", "kind_of_order_is_decided_in_this_method": false, "net_moment_μB_per_formula_unit": 1.0, "dimensions_of_bonding": 2, "is_polar": false, "nearest_neighbours_Å": {"Cu–Cl": 2.35, "Mg–Cl": 2.44}, "neighbours": {"Cu": "6 Cl (4 at 2.35 and 2 at 2.65 Å) [CuCl₆ octahedron, uneven bonds]", "Mg1, Mg2 and Mg3": "6 Cl at 2.44 to 2.55 Å [MgCl₆ octahedron, angles 81 to 95°]", "Cl1 and Cl4": "3 Mg at 2.48 to 2.51 Å", "Cl2": "2 Mg at 2.44 Å and 1 Cu at 2.65 Å", "Cl3": "1 Cu at 2.35 Å and 2 Mg at 2.51 and 2.55 Å"}, "shortest_distances_of_other_pairs_Å": {"Mg–Mg": 3.45, "Cu–Mg": 3.6}, "lowest_mixture_of_other_formulas": [{"formula": "MgCl2", "space_group": "R-3m", "share_of_atoms": 0.833, "formation_energy_eV_per_atom": -2.229, "structure_is_from": "the Materials Project"}, {"formula": "CuCl2", "space_group": "C2/m", "share_of_atoms": 0.167, "formation_energy_eV_per_atom": -0.804, "structure_is_from": "the Materials Project"}], "energy_above_that_mixture_meV_per_atom": 15}, "structure": {"cell": {"a": 6.316, "b": 10.676, "c": 11.821, "beta": 80.67}, "sites": [["Cu", "2a", 0, 0, 0], ["Mg", "2d", 0, 0.5, 0.5], ["Mg", "4g", 0, 0.3382, 0], ["Mg", "4h", 0, 0.1667, 0.5], ["Cl", "4i", 0.203, 0, 0.3826], ["Cl", "4i", 0.3897, 0, 0.8756], ["Cl", "8j", 0.1189, 0.1587, 0.1122], ["Cl", "8j", 0.2032, 0.333, 0.3818]], "relaxed_in": "r²SCAN+rVV10", "before_relaxation": {"source": "a calculated one from the Alexandria database", "space_group": "C2/m", "cell": {"a": 6.318, "b": 10.934, "c": 13.107, "beta": 90.14}, "sites": [["Cu", "2a", 0, 0, 0], ["Mg", "2d", 0, 0.5, 0.5], ["Mg", "4g", 0, 0.3337, 0], ["Mg", "4h", 0, 0.1666, 0.5], ["Cl", "4i", 0.1662, 0, 0.3946], ["Cl", "4i", 0.3276, 0, 0.8958], ["Cl", "8j", 0.1632, 0.1631, 0.1036], ["Cl", "8j", 0.1661, 0.3333, 0.3946]]}}, "notes_on_the_results": {"notes": ["The lowest orders that were compared lie within 1 meV per magnetic atom of each other, so in this method the crystal would order only below about 10 K, if at all, unless other pairs of spins couple more strongly.", "The crystal's relaxation moved far from the starting structure.", "Through its 6 Cl, Cu shares edges with 6 Mg. Through their 6 Cl, Mg1 and Mg3 each share edges with 6 Mg. Through its 6 Cl, Mg2 shares edges with 3 Cu and 3 Mg.", "The strongest bonds, judged by their lengths, form layers, and the shortest contact between those is Cl–Cl at 3.66 Å.", "Started from a learned potential's guess instead, DFT relaxes the crystal into another form, which isn't clearly lower.", "The magnetic order is undecided, since the lowest states are too close to rank with confidence.", "Whether the band gap is direct is left open, since the calculated cell is nearly 3 copies of a smaller one, whose bands it folds together."]}, "run_times": {"relaxation_and_ground_state": ["The learned potential PET-MAD, first guess at the structure, which DFT may not use (18 atoms): 17 s on 4 vCPUs (Intel Xeon).", "r²SCAN+rVV10 single point, 24 runs (spin-polarised): from 5 s (18 atoms, 32 k-points, light settings) to 37 s (18 atoms, 128 k-points) on 16 vCPUs, summing to 5.2 min.", "r²SCAN+rVV10 single point, 2 runs (18 atoms, 32 k-points, light settings): 16 s each on 4 vCPUs (AMD EPYC).", "r²SCAN+rVV10 relaxation, 9 runs (spin-polarised): from 8 s (18 atoms, 32 k-points, 2 steps) to 69 s (36 atoms, 72 k-points, 2 steps) on 16 vCPUs, summing to 3.9 min.", "r²SCAN+rVV10 single point with band energies, 2 runs (18 atoms, 108 k-points, spin-polarised): 25 s (bands at 60 k-points) and 27 s (bands at 121 k-points) on 16 vCPUs (Intel Xeon).", "Together these used 2.7 vCPU-hours."]}}